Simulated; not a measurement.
{"film": "amorphous In–Sn–Zn oxide (In:Sn:Zn = 3:1:2)", "atoms_in_a_cell": {"In": 30, "Sn": 10, "Zn": 20, "O": 85}, "method": "Plane-wave PAW calculations in our DFT code, on periodic amorphous cells of 52 to 72 metal atoms, which a learned potential quenched and r²SCAN relaxed. The other methods are single points there, and the nuclei are at rest. DD-PBE0 has 1/ε∞ of exact exchange, and HISS is a double range-separated hybrid. DD-RSH-CAM has Thomas and Fermi's range here, counting any filled outer d shells, which isn't fitted to ε(q) as the published method's is. In the gaps that share is 0.251 and that range 1.28 Å⁻¹, while for ε∞ DD-PBE0's share is 1.11 over r²SCAN's ε∞ of the cell. The structures are from the one k-point (¼, ¼, ¼), and the levels and masses from a 2×2×2 mesh that includes Γ. Permittivities are by perturbation theory, with the field on a shifted 2×2×2 mesh in r²SCAN, and at that one k-point in DD-PBE0, which lowered a hybrid's ε∞ by 1% in a cell of InGaZnO₄. The middle of the smooth cutoff is at 540 eV, or 510 in the hybrids and 570 in TASK, and the ageing's trials were at 330.", "film's_making": "The film is modelled by 6 cubic and periodic cells of 145 atoms, with no surface and no hydrogen of their own. They're fully oxidised (In at +3, Sn at +4, Zn at +2), so no cation dopes them, and they have no carriers. A learned potential cooled each from a melt, at 30 K/ps from 1,900 to 700 K, at no pressure. Its cations began mixed at random, and cells so small can't show whether they would separate. r²SCAN relaxed the cells to zero pressure, though a cube keeps a shear stress, mostly of 1 to 2 GPa, and aged them: it put a vacancy (neutral, and +2) or a proton at each O, or a hydride beside each metal atom, relaxed, undid that and relaxed again, and kept forms that were over 0.04 eV lower with no O–O or metal–metal bond. A wider search can still find lower ones. A sputtered or ALD film isn't made so, and its structure may differ.", "definitions": "The gap is from the highest filled level to the lowest empty one. The former is a localised tail state, so it isn't a Tauc gap. An edge's zero is the electrostatic potential within 0.5 Å of the O nuclei, less the free atom's, as a mean. It depends on the PAW datasets, so only changes between films in one method mean anything. Those aren't band offsets, since the zero moves with O's neighbours, as a core level does. The mass is the mean of three at the conduction band's minimum, with no carriers. The ions' part is harmonic and at fixed strain, and one soft mode can raise it greatly, so a film's is its cells' median. A metal atom is bonded to each O within 2.65 Å for In, 2.6 Å for Sn and 2.5 Å for Zn. The number of atoms that a state is spread over is the inverse of the sum of their shares' squares. Bragg strength is the mean of the three largest |⟨exp(ik·r)⟩|², and crystal-like atoms are counted by Steinhardt's q₆, each for the more ordered of the cations and the anions. A cell that passed 0.35 or 25% was dropped.", "known_errors": "The following tests are of the same methods in amorphous In–Ga–Zn oxides, and not in this film. In one cell of InGaZnO₄, Γ alone gave gaps within 0.05 eV (1.1%) of this mesh's in r²SCAN, TASK, HSE06, PBE0, DD-RSH-CAM and G₀W₀, and finer meshes raised r²SCAN's ε∞ by 0.4%. G₀W₀'s gap there, at Γ, was 21% wider from HSE06 than from r²SCAN. Before any ageing, eight cells of InGaZnO₄ that were three times as large had mean gaps at Γ 11 ± 4% narrower in r²SCAN and 7 ± 2% in HSE06 than eight of 168 atoms (with standard errors). So the gap isn't converged in size, probably since a larger cell holds a deeper tail state. In r²SCAN those cells were 1.3 ± 0.8% denser, and their mean bonds 0.1 to 0.2% longer. For ten cells drawn at random across the films, r²SCAN in VASP (at 600 eV, with its own PAW datasets) gave gaps at Γ 1.2 to 2.7% narrower than our DFT code's, and pressures of 0.8 to 1.1 GPa, which our DFT code's stiffnesses turn into 0.8 to 1.2% more volume. With harder datasets, at 750 eV and Γ alone, one of them had −0.6 GPa.", "lab_check": "Measured amorphous oxides with Sn, Si or Mg were compared with the nearest of our films, or with a mean of two. Films with W, Al, Hf or any other added cation weren't checked, nor were any masses, edges or permittivities. Four densities, of In–Si and In–Sn oxides, were 7.2% off in r²SCAN (root mean square), and their changes by 60% of the measured ones, which misses our bars of 5 and 50%. In–Si's three were 5 to 9% too high and In–Sn's 4% too low, but they were measured in different ways. With no bar set, ours were 16 and 21% denser than an ALD Sn–Zn oxide and SnO₂ from solution. The peaks of nine In–O, Sn–O and Zn–O bond lengths were 0.8% off (root mean square), within our bar of 2%. Against six measured gaps of oxides with Sn or Mg, HSE06's were 17 to 45% too narrow (31% on average), which misses our bar of 15%, r²SCAN's 63% and TASK's 36%, while DD-RSH-CAM's were on average 18% too wide. HISS's and DD-PBE0's were 12 and 15% off, either way (root mean squares). No method gave the changes from film to film better than guessing none, though the papers' ways of reading a gap differ by about as much as their films do. A measured gap is an extrapolated onset, which leaves out the tail states that set these.", "cell": 1, "structure_in_r²SCAN": {"cube's_side_Å": 12.2567, "positions_Å": ["In 5.573 0.237 6.318", "In 11.646 3.366 10.718", "In 11.553 10.302 0.252", "In 8.398 0.055 4.262", "In 3.112 7.028 8.942", "In 2.240 9.296 11.379", "In 5.507 6.086 6.046", "In 9.578 8.261 7.000", "In 5.315 10.281 10.155", "In 6.452 6.849 9.135", "In 10.860 1.233 1.786", "In 0.065 1.154 8.123", "In 8.983 5.191 6.702", "In 0.342 4.403 6.903", "In 4.799 1.283 3.371", "In 3.197 4.875 3.225", "In 0.571 10.008 6.480", "In 6.808 8.981 4.795", "In 3.232 9.997 4.333", "In 4.827 9.793 1.270", "In 3.590 3.313 6.287", "In 11.298 6.227 4.530", "In 4.036 6.552 12.102", "In 8.080 9.818 1.930", "In 2.026 11.910 1.906", "In 6.607 1.062 9.839", "In 1.193 0.219 10.993", "In 0.119 4.398 2.072", "In 10.787 9.834 3.755", "In 2.056 6.869 5.583", "Sn 4.307 0.498 11.964", "Sn 8.689 1.457 7.404", "Sn 9.972 3.207 4.242", "Sn 9.357 4.331 1.148", "Sn 7.609 1.457 1.125", "Sn 9.833 6.337 10.296", "Sn 8.478 9.714 10.493", "Sn 4.046 9.335 7.263", "Sn 1.262 7.543 2.300", "Sn 6.101 4.349 1.245", "Zn 8.188 3.479 10.295", "Zn 2.454 0.236 5.776", "Zn 5.867 6.977 2.624", "Zn 0.739 6.143 11.527", "Zn 1.580 2.478 3.949", "Zn 9.860 0.543 10.693", "Zn 1.945 4.009 9.389", "Zn 6.712 3.254 4.558", "Zn 2.628 3.300 0.233", "Zn 3.413 1.279 8.789", "Zn 7.787 7.147 0.258", "Zn 4.718 4.048 10.220", "Zn 10.334 7.477 1.616", "Zn 0.068 6.987 8.328", "Zn 11.217 9.627 9.619", "Zn 9.908 11.109 7.034", "Zn 6.582 3.601 7.777", "Zn 7.329 10.302 7.847", "Zn 8.280 6.200 3.708", "Zn 12.157 0.035 4.501", "O 10.390 0.492 7.867", "O 9.138 2.481 2.468", "O 0.515 10.333 4.351", "O 1.723 5.583 8.227", "O 0.149 6.283 1.089", "O 11.115 3.353 0.639", "O 7.572 8.758 6.682", "O 4.761 8.986 5.378", "O 9.367 0.913 0.319", "O 1.980 3.511 2.047", "O 1.530 3.101 5.881", "O 12.032 8.882 8.056", "O 6.165 1.395 11.939", "O 0.130 6.482 6.315", "O 11.574 7.834 3.197", "O 5.409 10.791 7.605", "O 7.837 6.295 10.586", "O 5.996 6.409 0.703", "O 1.293 4.186 11.228", "O 8.474 7.649 2.288", "O 2.974 6.540 1.712", "O 11.817 6.213 10.035", "O 6.226 2.538 2.249", "O 1.684 0.546 3.804", "O 10.254 9.634 1.674", "O 6.551 1.293 4.675", "O 0.962 9.016 0.910", "O 11.701 1.287 10.466", "O 0.482 10.331 10.736", "O 5.204 5.068 2.915", "O 6.796 8.833 9.578", "O 8.450 10.137 4.019", "O 8.637 1.572 9.627", "O 2.238 8.140 3.978", "O 9.860 6.526 8.168", "O 1.074 5.675 3.690", "O 4.421 4.237 12.240", "O 10.089 10.899 11.005", "O 5.608 3.888 6.102", "O 6.068 9.010 2.681", "O 3.585 3.291 8.711", "O 6.569 6.906 4.479", "O 9.866 4.298 10.403", "O 10.010 8.330 10.664", "O 8.609 3.415 7.664", "O 7.533 12.035 2.267", "O 10.857 4.329 5.714", "O 3.750 1.247 6.815", "O 7.664 9.159 12.256", "O 8.297 4.313 4.769", "O 9.353 9.849 8.511", "O 3.805 0.793 1.639", "O 6.632 1.455 7.688", "O 6.376 3.306 9.694", "O 4.643 0.224 9.920", "O 4.868 7.384 7.662", "O 3.623 9.316 9.312", "O 4.191 8.658 11.959", "O 7.798 3.430 0.125", "O 10.447 4.918 2.957", "O 7.027 5.677 7.500", "O 7.794 5.020 2.162", "O 10.512 12.078 3.461", "O 3.141 10.238 2.333", "O 3.541 5.477 5.382", "O 11.782 2.532 3.375", "O 0.157 12.237 0.916", "O 0.161 3.214 8.606", "O 9.456 6.836 5.329", "O 4.662 6.038 10.070", "O 2.355 8.132 7.194", "O 0.489 0.015 6.381", "O 10.640 9.751 5.897", "O 2.637 10.557 6.324", "O 3.615 2.858 4.142", "O 2.226 7.199 10.879", "O 7.276 11.271 9.802", "O 4.366 11.876 4.614", "O 9.359 1.659 5.373", "O 9.707 6.143 0.247", "O 8.115 11.836 6.492", "O 2.675 11.350 12.039", "O 1.734 0.373 8.997", "O 5.465 11.094 12.118", "O 2.773 1.724 11.422"], "greatest_shear_stress_from_being_held_cubic_GPa": 1.3}, "network_in_r²SCAN": {"percent_of_atoms_by_their_number_of_bonds": {"In": {"4": 3, "5": 43, "6": 53}, "Sn": {"6": 100}, "Zn": {"4": 60, "5": 35, "6": 5}, "O": {"3": 34, "4": 62, "5": 4}}, "bonds'_quartiles_Å": {"In–O": [2.116, 2.158, 2.232], "Sn–O": [2.036, 2.075, 2.14], "Zn–O": [1.957, 2.014, 2.101]}, "percent_of_linked_polyhedra_that_share": {"a corner": 72, "an edge": 27, "a face": 1}, "radius_of_a_cell's_widest_void_to_the_nuclei_Å": 2.4, "Bragg_strength": 0.32, "percent_of_crystal-like_atoms": 16, "mean_Bader_charges_e": {"In": 1.93, "Sn": 2.53, "Zn": 1.31, "O": -1.29}}, "edge_states_in_HSE06": {"highest_filled": {"atoms_that_it_is_spread_over": 17, "percent_on": {"In": 2, "Sn": 1, "Zn": 12, "O": 85}}, "lowest_empty": {"atoms_that_it_is_spread_over": 134, "percent_on": {"In": 28, "Sn": 8, "Zn": 12, "O": 52}}}, "warnings_on_these_values": ["permittivities: soft_polar_mode", "DD-PBE0's ε∞: coarse_field_mesh"], "values": {"gap, in eV": {"r²SCAN": 1.01, "TASK": 1.88, "HSE06": 2.08, "HISS": 2.98, "DD-PBE0": 2.78, "DD-RSH-CAM": 3.54}, "valence edge against a reference at the O atoms, in eV": {"r²SCAN": -10.17, "TASK": -10.68, "HSE06": -11.0, "HISS": -12.0, "DD-PBE0": -11.41, "DD-RSH-CAM": -12.2}, "conduction edge against a reference at the O atoms, in eV": {"r²SCAN": -9.16, "TASK": -8.8, "HSE06": -8.91, "HISS": -9.02, "DD-PBE0": -8.63, "DD-RSH-CAM": -8.66}, "electron's effective mass, in m₀": {"r²SCAN": 0.201, "TASK": 0.251, "HSE06": 0.226}, "optical permittivity ε∞": {"r²SCAN": 4.48, "DD-PBE0": 3.99}, "ions' part of the static permittivity": {"r²SCAN": 12.1}, "density, in g/cm³": {"r²SCAN": 6.58}, "mean In–O bond, in Å": {"r²SCAN": 2.181}, "mean Sn–O bond, in Å": {"r²SCAN": 2.094}, "mean Zn–O bond, in Å": {"r²SCAN": 2.04}, "mean number of bonds of In": {"r²SCAN": 5.5}, "mean number of bonds of Sn": {"r²SCAN": 6.0}, "mean number of bonds of Zn": {"r²SCAN": 4.45}, "mean number of bonds of O": {"r²SCAN": 3.69}}, "ageing_in_r²SCAN": {"trials": 315, "distinct_lower_forms_found,_summed_over_their_rounds": 0, "lower_forms_taken": 0, "each_cell's_fall_in_energy_eV": [0.0], "like_trials_afterwards_at_random_sites": 24, "falls_of_over_0.04_eV_in_those": []}, "note_on_the_runs": "A run of the ageing, or of its test, holds up to about 50 relaxations, of which only the longest gives the steps and atoms below. A figure in a warning there is one run's.", "run_times": ["anneals by molecular dynamics, and relaxations with a learned potential, and not DFT, 3 runs (145 atoms): 66 to 421 s each on one shared H100.", "r²SCAN relaxation of the atoms and the volume, in our DFT code (145 atoms): 72 s on 16 vCPUs (AMD EPYC).", "rough r²SCAN relaxations that age the cell, in our DFT code, 104 runs (144 to 146 atoms): 181 to 1,027 s each on 8 vCPUs (AMD EPYC, Intel Xeon).", "rough r²SCAN relaxations that age the cell, in our DFT code (146 atoms): 1,521 s on 4 vCPUs (Intel Xeon).", "permittivities by perturbation theory, in r²SCAN and then DD-PBE0, in our DFT code (145 atoms): 73 s on one H100.", "single points in r²SCAN, TASK, HSE06, HISS, DD-PBE0, DD-RSH-CAM, with the search for lower states, in our DFT code (145 atoms): 167 s on one H100.", "effective masses by perturbation theory, in r²SCAN, TASK and HSE06, in our DFT code (145 atoms): 22 s on one H100.", "r²SCAN relaxations that test the cell's ageing, in our DFT code (144 atoms): 3,248 s on 16 vCPUs (Intel Xeon)."]}